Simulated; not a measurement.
{"formula": "LaYRhPd", "space_group": "Amm2", "property": "electric field gradients and quadrupole couplings", "method": {"name": "r²SCAN", "program": "our DFT code", "known_error": "In our tests on 74 crystals, 83 quadrupole couplings of various elements lay typically 10% from the measured ones, and within 25% four times in five, though small ones can be far off."}, "notes": ["The gradients are for atoms at rest. Vzz is the tensor's principal value of largest size. A coupling is the size of eQVzz/h, for the isotope's tabulated quadrupole moment Q (Stone, IAEA, INDC(NDS)-0833, 2021).", "The gradient at Pd is what is left of large parts that cancel. In our repeats of gradients over 0.3 × 10²¹ V/m² that passed our other checks, our DFT code's and VASP's sizes differed by over a quarter at 3 of 36 sites of Pd and 12 of 55 of Pt."], "caution": "Some of these results are doubtful; see the notes after them.", "structure": {"cell": {"a": 4.53, "b": 3.839, "c": 10.593}, "sites": [["La", "2a", 0, 0, 0], ["Y", "2b", 0.5, 0, 0.2806], ["Rh", "2a", 0, 0, 0.7441], ["Pd", "2b", 0.5, 0, 0.5663]], "relaxed_in": "r²SCAN", "starting_structure": "a calculated one from the Alexandria database"}, "values": {"sites": {"La": {"Vzz_1e21_V_per_m2": -6.02, "asymmetry": 0.57, "Vzz_axis": "along a", "isotope": "139La", "quadrupole_coupling_size_MHz": 30.0, "highest_NQR_line_MHz": 6.21}, "Y": {"Vzz_1e21_V_per_m2": 2.33, "asymmetry": 0.71}, "Rh": {"Vzz_1e21_V_per_m2": 7.21, "asymmetry": 0.94}, "Pd": {"Vzz_1e21_V_per_m2": 7.97, "asymmetry": 0.16, "isotope": "105Pd", "quadrupole_coupling_size_MHz": 127, "highest_NQR_line_MHz": 37.9}}}, "ground_state": {"method": "r²SCAN", "program": "our DFT code", "energy_above_hull_meV_per_atom": 31, "magnetic_order": "none"}, "notes_on_the_results": {"notes": ["At Y, Rh and Pd, a coarser mesh of k-points may change the gradient by up to a quarter, or by 0.04 × 10²¹ V/m² where it is small.", "Where the asymmetry is near 1, Vzz's sign and axis say little."]}, "run_times": {"this_property": ["Our DFT code, r²SCAN single point with electric field gradients, 2 runs (4 atoms): 22 s (4,224 k-points) and 49 s (11,232 k-points) on 16 vCPUs (AMD EPYC)."]}}